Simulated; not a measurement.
{"formula": "TiSn3O8", "space_group": "Immm", "property": "doping limits", "method": {"name": "r²SCAN supercells of the charged native defects, at one k-point, corrected for their size, and set against HSE06's band edges, with the energies of some that come near setting a limit from a larger supercell of 252 atoms", "program": "VASP 6.6.1, with our DFT code for the band edges and the permittivity, and pydefect 0.10.1 for the correction", "known_error": "Where two crystals' limits differed by 0.75 eV or more, the one with the lower value had reached the higher measured carrier density in 26 of 26 p-type pairs, mostly against three oxides, and 36 of 47 n-type ones, and in wide gaps the limits can be too hopeful by 0.7 eV or more."}, "notes": ["The limits are from vacancies of Ti, Sn and O; interstitial Ti, Sn and O; the antisites O on Ti, O on Sn, Ti on O, Sn on O and Sn on Ti. Net charges are in brackets, with any spin. With its electrons paired, each is taken at its usual charges, or, if it has none, at growing charges of both signs, up to one that is too great for it, and beyond 4 only as far as its ions' full charges lead. Unpaired electrons are tried where one of those states has a level for them. A listed state needn't be the defect's stable one anywhere in the gap, and at a high charge may include carriers that the host traps beside it. The supercell has 96 atoms, and its images lie 11.3 Å apart. There, at one mean-value k-point, away from Γ, VASP relaxed 131 defect structures with PBEsol, and then, with r²SCAN, each defect's best at each charge that it held. A relaxation stops, often at its first step in the second functional, once it is predicted to gain under 4 meV more in the first or 8 meV in the second, and that gain is counted. One that runs out of steps may have up to 50 meV left. The size correction (after Kumagai and Oba) uses a static permittivity of 19 to 23 by axis.", "A limit is the Fermi level at which the first of these native defects costs nothing, and says nothing of whether a dopant dissolves or is shallow.", "The remaining notes are on the crystal's structure and ground state.", "The gap in r²SCAN is typically 20 to 30% too narrow, by our tests."], "caution": "Some of these results are doubtful; see the notes after them.", "values": {"host_band_gap_eV": 3.76, "p_type_limit_above_valence_band_eV": 0.91, "n_type_limit_below_conduction_band_eV": -0.71, "growth_for_these_limits": "the best for each doping", "are_only_lower_bounds": true}, "structure": {"cell": {"a": 6.291, "b": 6.669, "c": 6.681}, "sites": [["Ti", "2a", 0, 0, 0], ["Sn", "2b", 0, 0.5, 0.5], ["Sn", "4f", 0.2492, 0.5, 0], ["O", "4g", 0, 0.2997, 0], ["O", "4h", 0, 0.1964, 0.5], ["O", "8m", 0.2392, 0, 0.1906]], "relaxed_in": "r²SCAN", "starting_structure": "an ordered model of a disordered alloy, made by putting other elements into a structure from the Materials Project or the Crystallography Open Database and relaxing it with the learned potential PET-OMat"}, "ground_state": {"method": "r²SCAN", "program": "our DFT code", "energy_above_hull_meV_per_atom": 28, "magnetic_order": "none"}, "notes_on_the_results": {"notes": ["Aligned by the mean electrostatic potential, HSE06's valence-band top lies 0.83 eV below r²SCAN's, and its conduction-band bottom 0.48 eV above r²SCAN's, whose gap is 2.46 eV with the supercell's settings. These values leave out spin–orbit coupling, which hardly changes the ground state's gap. HSE06 can make a gap this wide too narrow, and both limits too hopeful. In our tests the limits were up to 0.7 eV too hopeful in main-group oxides and nitrides, and the gaps fell shortest in salts, while those of titanates and a tantalate were about right. The chemical potentials are bounded by the crystal's competing phases, calculated in our DFT code with r²SCAN at 0 K, and by O₂ at 1000 K and 1 bar, with free energies from CODATA and the NIST-JANAF tables. Any lower form of its own formula is ignored. These energies put the crystal 28 meV per atom above its competing phases of other formulas, which is within the functional's error, so it is taken as level with them, which narrows the chemical potentials' range or fixes them.", "With r²SCAN, VASP also relaxed the defects that come within 0.2 eV of setting a limit in a larger supercell, of 252 atoms whose images lie 14.8 Å apart, and corrected them likewise. That changed their energies by +0.07 eV for interstitial Ti (4+), −0.10 eV for the O vacancy (2+) and +0.03 eV for the Sn vacancy (4−). The results include those changes, while the structures and the other defects' energies are the first cell's. The first cell alone gave a p-type limit of 0.93 eV and an n-type limit of −0.71 eV. In our tests, doubling the cell once more moved such defects' pinning levels by 0.03 eV on average, either way, and by 0.16 at most.", "p-type limit: 0.91 eV, counted from the valence-band top into the gap. With the Fermi level there, interstitial Ti (4+) costs nothing. This is with chemical potentials, counted from the elements at 0 K, of −7.78 eV for Ti, −3.41 eV for Sn and −1.10 eV for O, in equilibrium with O₂ gas at 1000 K and 1 bar, solid SnO₂ from the Materials Project and solid TiO₂ from the Materials Project.", "In that growth, with the Fermi level at the valence-band top, the formation energies, in the order in which the donors would pin it, are −3.65 eV for interstitial Ti (4+), −1.69 eV for the O vacancy (2+), −2.78 eV for interstitial Sn (4+), −1.87 eV for Sn on O (4+), −2.22 eV for Sn on O (5+, spin 1/2), −1.33 eV for interstitial Ti (3+, spin 1/2), −2.55 eV for Ti on O (6+), −2.05 eV for Sn on O (6+), −1.08 eV for Ti on O (5+, spin 1/2), 0.14 eV for Ti on O (4+), 0.40 eV for interstitial Sn (3+, spin 1/2), 1.71 eV for Sn on O (3+, spin 1/2), 2.32 eV for Ti on O (3+, spin 1/2), 3.05 eV for interstitial Sn (2+), 4.10 eV for Sn on O (2+), 4.61 eV for Ti on O (2+), 7.24 eV for Ti on O (+, spin 1/2) and 8.92 eV for O on Ti (+, spin 1/2). Where a defect costs more at a greater charge, by these energies it never takes that charge with the Fermi level in the gap. Interstitial Ti (4+) has 6 O at 1.86 to 2.00 Å.", "n-type limit: −0.71 eV, counted from the conduction-band bottom into the gap, and so inside the band. Only with the Fermi level there would the Sn vacancy (4−) cost nothing. This is with chemical potentials, counted from the elements at 0 K, of −4.37 eV for Ti, 0.00 eV for Sn and −2.80 eV for O, in equilibrium with elemental Sn, solid SnO₂ from the Materials Project and solid TiO₂ from the Materials Project.", "In that growth, with the Fermi level at the conduction-band bottom, the formation energies, in the order in which the acceptors would pin it, are 2.86 eV for the Sn vacancy (4−), 4.41 eV for the Ti vacancy (4−), 2.97 eV for interstitial O (2−), 4.76 eV for the Sn vacancy (3−, spin 1/2), 6.75 eV for O on Sn (4−), 6.13 eV for the Ti vacancy (3−, spin 1/2), 9.40 eV for O on Ti (4−), 8.05 eV for O on Sn (3−, spin 1/2), 9.93 eV for O on Ti (3−, spin 1/2), 4.38 eV for interstitial O (−, spin 1/2), 9.56 eV for O on Sn (2−), 10.77 eV for O on Ti (2−), 11.60 eV for O on Sn (−, spin 1/2) and 12.49 eV for O on Ti (−, spin 1/2). For O on Sn (6−) there is only a rough estimate from PBEsol, by which it would pin the Fermi level later. Around the Sn vacancy (4−), its 6 nearest O (at first 2.02 to 2.08 Å away) move about 0.15 Å outwards.", "O on Ti (2+), O on Sn (2+) and O on Sn (+) are left out, since each doesn't hold that charge here, and takes electrons from the valence band or from distant atoms. O on Ti (6−), O on Ti (5−), Ti on O (2−), Ti on O (−), Sn on O (2−), Sn on O (−), Sn on Ti (2−) and Sn on Ti (−) are left out, since each doesn't hold that charge here, and gives electrons to the conduction band or to distant atoms. Whether a defect holds a charge was tested only in PBEsol or r²SCAN, so a state that is left out might be held with the Fermi level between r²SCAN's band edge and HSE06's. The n-type limit lies beyond r²SCAN's own band edge, so such a state could pin the Fermi level sooner. Ti on Sn wasn't calculated, being neutral at the ions' usual charges. But such an added ion may take another charge, so a limit may be too hopeful. One of the runs for O on Ti (4−) gave no usable energy, so a cheaper form may have been missed. Far inside a band, a charge state that wasn't calculated can form first. So may one that the defect doesn't hold at the band's edge. Such a limit can therefore be too hopeful, by up to about 1 eV.", "A self-trapped electron in the perfect crystal, which isn't counted here, costs nothing with the Fermi level 0.31 eV below the conduction-band bottom, so by this method it pins the Fermi level there first."]}, "run_times": {"this_property": ["Our DFT code, r²SCAN single point (12 atoms, 4×4×4 k-mesh): 6 s on 4 vCPUs (Intel Xeon Platinum 8375C).", "Our DFT code, HSE06 single point with band energies (12 atoms, 4×4×4 k-mesh, bands at 1 k-point): 25 s on 16 vCPUs (Intel Xeon).", "Our DFT code, r²SCAN single point with band energies (12 atoms, 5×5×5 k-mesh, bands at 4 k-points): 8 s on 4 vCPUs (Intel Xeon 6975P-C).", "Our DFT code, r²SCAN DFPT Γ-point phonons, permittivity and Born charges with their ground state (12 atoms, 108 k-points, further k-points of its own for the field's response): 29 s on 16 vCPUs (Intel Xeon).", "pydefect, finite-size charge corrections, 165 runs: 1 to 4 s each on 4 vCPUs (AMD EPYC), summing to 6.2 min.", "Its runs, timed or not, include those on the perfect crystal, and any on an element, but not those behind its hull of competing phases."]}}